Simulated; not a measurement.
{"what": "The passage of one W atom through graphene with a divacancy whose 4 rim atoms are replaced by N and O in turn.", "series": ["Metals through graphene with a divacancy whose 4 rim atoms are replaced by N and O in turn (the metal changes)", "W through openings in graphene (the opening changes)"], "method": "Plane-wave PAW DFT in our DFT code, with a smooth cutoff about 540 eV, Gaussian smearing of 0.05 eV, a dipole correction and a search for lower electronic states at each minimum and top. Structures, and every value that names no other method, are from r²SCAN+rVV10 on a shifted 2×2 k-mesh, at its own lattice constant. The values of HSE06+rVV10, rev-vdW-DF2, RPBE are single points at those structures, and not their own minima or saddles. HSE06's rVV10 has our DFT code's own fitted damping. RPBE has no dispersion. Each value under energies includes the change that r²SCAN+rVV10 gave on a shifted 4×4 k-mesh. The periodic cell is neutral, with one guest, and the sheet free-standing, with no substrate, metal film or field. Energies are static, with no zero-point or thermal terms, and with collinear spin and no spin–orbit coupling.", "search": "The learned potential PET-MAD-S 1.6 proposed the structures: it dropped the atom on up to ten spots of each face (or of one, where they're alike) and put it at 16 random places in the sheet, all within 2.5 Å of the defect's middle, and relaxed 13 ways through, of which 2 had their minima relaxed in DFT. The minima and tops given here were then relaxed in r²SCAN+rVV10, with every atom free and the cell fixed, the tops by a climbing elastic band. The atom was also dropped into the widest channel, and straight over the potential's best landing, in r²SCAN+rVV10 itself. The path is the lowest over all those hops, which may be joined through copies by symmetry. Hops that looked far lower than the highest weren't climbed. No path was tried on which the atom stays behind in place of one of the sheet's, so a lower route may exist.", "lab_check": "The barriers are unchecked, as we found no measured one for a metal's passage through a known opening. Against related measurements, mostly on supported sheets or bulk crystals, r²SCAN+rVV10 missed two of our marks. Taking a top under the free atom's energy plus 0.3 eV as passable, it gave 4 of 5 reported outcomes (3 of them inferred with DFT's help), but not the only one that was blocked, Au at bilayer silica. For K on graphene it gave a binding 46% (0.46 eV) stronger, and a height just over 7% lower, than those on graphite, against marks of 25% and 7%. It met our marks on 6 bond lengths in graphene's holes (1.2% off on average; 4 are EXAFS fits of N-doped carbon powders) and on adatoms' sites and magnetism (5 of 6 right, but not Co's site).", "known_errors": "The search can miss a lower path or minimum. A second one, with other random starts and twice the effort, moved 5 of 58 random cases' barriers by over 0.1 eV: one down by 0.4 eV (53%), and four up by 8 to 14%. Another learned potential led DFT to a barrier over 0.1 eV lower in 2 of 27 (by 4 to 5%), and to such a deeper minimum in 1 of 28 (by 7% of its binding). Cells about twice as large moved 10 barriers by 0.05 eV on average (1.5% of their mean, but 45% of the smallest), and their binding energies by up to 7%, though the cases that depend most on the k-mesh weren't among them. In 4 cases VASP, on the same structures, differed by up to 0.02 eV in the barrier (at most 8%) and up to 0.13 eV in the binding energy (29% of that one).", "definitions": "A minimum counts if the guest has pulled none of the sheet's atoms from its place and lies within 3.3 Å of the defect's axis, or else only where no other was found. A landing is the lowest such one that an atom dropped from that side relaxed into, which can lie within the sheet, or at which the proposed paths stopped at over 0.5 Å from the middle on that side, if the way from there has the same top. A barrier is the path's top over that landing, so it leaves out the energy to get away again afterwards. The binding energy is the free atom's and the empty sheet's, less that of the deepest minimum that counts, which needn't lie on the path. A height is over the sheet's middle plane, as that lies about the atom. The solid metal is bcc W.", "empty_sheet": {"cell": "C66O2N2", "unstrained_lattice_constant_A": 2.455, "faces_are_alike": true, "widest_straight_channel_radius_to_the_nuclei_A": 1.89, "buckling_A": 0.01, "cell_moment_muB": {"r²SCAN+rVV10": 0.0, "HSE06+rVV10": 0.0, "rev-vdW-DF2": 0.0, "RPBE": 0.0}, "work_function_of_the_upper_face_eV": 4.34, "about": "This is the lowest form that was found from starts near the plain cut. One whose atoms have hopped to other sites could be lower.", "largest_move_as_the_opening_relaxed_A": 0.11}, "free_atom_moment_muB": {"r²SCAN+rVV10": 6.0, "HSE06+rVV10": 6.0, "rev-vdW-DF2": 6.0, "RPBE": 6.0}, "outcome": "A trap lies on the path, out of which the atom has to climb about 4.8 eV in r²SCAN+rVV10, more than the barrier from above. In r²SCAN+rVV10 the cell's moment is 2 μB at the upper landing and 0 at the top, so the barrier assumes that the spin changes freely on the way. In r²SCAN+rVV10 the opening holds the atom 5.1 eV more tightly than the perfect sheet does, so getting away costs more than passing. In its deepest minimum the guest has opened a bond of the sheet, and pushed one O 1.5 Å from its site. That minimum still counts, as each atom keeps at least half of its bonds.", "energies": {"barrier_from_above_eV": {"r²SCAN+rVV10": 2.32, "HSE06+rVV10": 2.34, "rev-vdW-DF2": 2.17, "RPBE": 2.58}, "binding_energy_eV": {"r²SCAN+rVV10": 5.66, "HSE06+rVV10": 5.44, "rev-vdW-DF2": 6.05, "RPBE": 4.81}, "top_over_the_free_atom_eV": {"r²SCAN+rVV10": -2.97, "HSE06+rVV10": -2.76, "rev-vdW-DF2": -3.48, "RPBE": -2.0}, "top_over_the_deepest_minimum_eV": {"r²SCAN+rVV10": 2.69, "HSE06+rVV10": 2.67, "rev-vdW-DF2": 2.57, "RPBE": 2.81}, "deepest_minimum_over_the_solid_metal_eV": {"r²SCAN+rVV10": 2.7}, "top_over_the_solid_metal_eV": {"r²SCAN+rVV10": 5.39}, "deepest_minimum_over_an_adatom_on_the_perfect_sheet_eV": {"r²SCAN+rVV10": -5.07, "HSE06+rVV10": -4.88, "rev-vdW-DF2": -5.37, "RPBE": -4.75}, "top_over_an_adatom_on_the_perfect_sheet_eV": {"r²SCAN+rVV10": -2.38, "HSE06+rVV10": -2.21, "rev-vdW-DF2": -2.8, "RPBE": -1.95}}, "agreement": {"barrier_from_above": "The 4 functionals span 0.41 eV (18% of r²SCAN+rVV10's value), and agree on the sign.", "binding_energy": "The 4 functionals span 1.24 eV (22% of r²SCAN+rVV10's value), and agree on the sign.", "top_over_the_free_atom": "The 4 functionals span 1.48 eV (50% of r²SCAN+rVV10's value), and agree on the sign."}, "landing_from_above": {"height_A": 0.29, "nearest_neighbours_A": {"O": [1.97], "N": [2.02, 2.16], "C": [2.18, 2.19, 2.48]}, "guest_hirshfeld_moment_muB": 1.77, "guest_bader_charge_e": 1.79, "sheet_bonds_opened": ["C–O from 1.37 to 2.62 Å"], "largest_move_of_a_sheet_atom_A": 1.85, "cell_moment_muB": {"r²SCAN+rVV10": 2.0, "HSE06+rVV10": 2.0, "rev-vdW-DF2": 2.0, "RPBE": 2.0}, "work_function_of_the_upper_face_eV": 4.12}, "deepest_minimum": {"height_A": -0.18, "nearest_neighbours_A": {"O": [1.95], "C": [2.02, 2.41], "N": [2.05, 2.08]}, "guest_hirshfeld_moment_muB": 1.52, "guest_bader_charge_e": 1.85, "sheet_bonds_opened": ["C–O from 1.37 to 2.52 Å"], "largest_move_of_a_sheet_atom_A": 1.51, "cell_moment_muB": {"r²SCAN+rVV10": 2.0, "HSE06+rVV10": 2.0, "rev-vdW-DF2": 0.97, "RPBE": 1.98}, "work_function_of_the_upper_face_eV": 3.94}, "top_of_the_path": {"height_A": -0.21, "nearest_neighbours_A": {"O": [1.81, 2.26], "N": [1.99, 2.12], "C": [2.21, 2.48]}, "guest_hirshfeld_moment_muB": 0.07, "guest_bader_charge_e": 1.81, "sheet_bonds_opened": ["C–O from 1.37 to 2.16 Å"], "largest_move_of_a_sheet_atom_A": 1.02, "cell_moment_muB": {"r²SCAN+rVV10": 0.0, "HSE06+rVV10": 2.0, "rev-vdW-DF2": 0.0, "RPBE": 0.0}, "about_the_moments": "On so coarse a k-mesh a hybrid can give a sheet with little or no gap a false moment.", "work_function_of_the_upper_face_eV": 4.08, "energy_of_bending_the_sheet_alone_eV": 5.68}, "lower_minimum_with_an_atom_of_the_sheet_out_of_its_place": {"under_the_deepest_that_counts_eV": 2.09, "height_A": 0.52, "from_the_axis_A": 0.83, "nearest_neighbours_A": {"O": [1.7], "C": [2.03, 2.23, 2.49], "N": [2.04, 2.17]}, "sheet_bonds_opened": ["C–O from 1.37 to 2.98 Å", "C–O from 1.37 to 3.02 Å"]}, "path": {"about": "From above to below, in r²SCAN+rVV10, without the finer mesh. Energies count from the landing from above, and the images' include the smearing's entropy.", "steps": [{"minimum_eV": 0.0, "height_A": 0.29, "nearest_neighbours_A": {"O": [1.97], "N": [2.02, 2.16], "C": [2.18, 2.19, 2.48]}}, {"hop": "climbed", "top_eV": 0.69, "images_height_A": [0.29, -0.08, 0.53, -0.09, -0.18], "images_eV": [0.0, 0.69, -2.43, -1.7, -0.3], "images_cell_moment_muB": [2.0, 0.0, 0.0, 0.0, 0.0], "its_dips_relaxed": [{"minimum_eV": -2.45, "height_A": 0.52, "nearest_neighbours_A": {"O": [1.7], "C": [2.03, 2.23, 2.49], "N": [2.04, 2.17]}}]}, {"minimum_eV": -0.36, "height_A": -0.18, "nearest_neighbours_A": {"O": [1.95], "C": [2.02, 2.41], "N": [2.05, 2.08]}}, {"hop": "climbed", "top_eV": 2.32, "images_height_A": [-0.18, -0.26, -0.21, -0.06, 0.18], "images_eV": [-0.36, -0.02, 2.32, 0.08, -0.36], "images_cell_moment_muB": [2.0, 2.0, 0.0, 0.0, 2.0]}, {"minimum_eV": -0.36, "height_A": 0.18, "nearest_neighbours_A": {"O": [1.95], "C": [2.02, 2.41], "N": [2.05, 2.08]}}, {"hop": "a copy of another by symmetry", "top_eV": 0.69, "images_height_A": [0.18, 0.09, -0.53, 0.08, -0.29], "images_eV": [-0.3, -1.7, -2.43, 0.69, 0.0], "images_cell_moment_muB": [0.0, 0.0, 0.0, 0.0, 2.0], "its_dips_relaxed": [{"minimum_eV": -2.45, "height_A": -0.52, "nearest_neighbours_A": {"O": [1.7], "C": [2.03, 2.23, 2.49], "N": [2.04, 2.17]}}]}, {"minimum_eV": 0.0, "height_A": -0.29, "nearest_neighbours_A": {"O": [1.97], "N": [2.02, 2.16], "C": [2.18, 2.19, 2.48]}}], "crosses_this_far_from_the_axis_A": 0.6, "higher_paths_tops_eV": [2.38, 2.38]}, "structures": {"about": "Cartesian positions in Å, from r²SCAN+rVV10, of the guest and of 24 of the sheet's atoms about its way.", "cell": [[14.728, 0.0, 0.0], [-7.364, 12.755, 0.0], [0.0, 0.0, 14.0]], "empty": ["C -1.78 2.49 0.00", "O -0.57 1.84 0.00", "C -1.82 3.90 0.00", "C 1.82 -3.90 0.00", "O 0.57 -1.84 0.00", "C 1.78 -2.49 0.00", "N 1.84 0.41 0.00", "C 2.99 -0.27 0.00", "C 0.62 2.51 0.00", "C 1.84 1.75 0.00", "C 0.63 3.90 0.00", "C 2.97 -1.73 0.00", "C 4.28 0.38 0.00", "C 3.06 2.50 0.00", "C -4.28 -0.38 0.00", "C -4.29 -1.79 0.00", "C -3.06 -2.50 0.00", "C -2.99 0.27 0.00", "N -1.84 -0.41 0.00", "C -2.97 1.73 0.00", "C -0.63 -3.90 0.00", "C 0.61 -4.62 0.00", "C -1.84 -1.75 0.00", "C -0.62 -2.51 0.00"], "landing_from_above": ["W 0.26 -0.82 -0.15", "C -1.78 2.49 -0.01", "O -0.55 1.81 0.00", "C -1.81 3.89 0.04", "C 1.80 -3.78 -0.07", "O 0.02 -1.92 -1.77", "C 1.79 -2.35 0.10", "N 1.88 0.35 0.14", "C 3.11 -0.31 0.25", "C 0.66 2.49 0.07", "C 1.85 1.75 0.11", "C 0.64 3.90 0.10", "C 3.07 -1.73 0.23", "C 4.32 0.38 0.24", "C 3.08 2.48 0.14", "C -4.25 -0.37 -0.02", "C -4.31 -1.80 0.02", "C -3.13 -2.54 -0.14", "C -3.00 0.28 -0.14", "N -1.86 -0.47 -0.40", "C -2.96 1.73 -0.06", "C -0.66 -3.93 -0.50", "C 0.60 -4.56 -0.28", "C -1.98 -1.84 -0.50", "C -0.81 -2.57 -0.93"], "deepest_minimum": ["W 0.05 -0.66 -0.31", "C -1.81 2.48 0.00", "O -0.56 1.78 -0.07", "C -1.82 3.88 -0.02", "C 1.83 -3.87 -0.26", "O 1.02 -1.91 -1.45", "C 1.91 -2.49 -0.60", "N 1.82 0.35 -0.14", "C 3.06 -0.32 -0.19", "C 0.64 2.50 -0.04", "C 1.83 1.76 -0.07", "C 0.62 3.90 0.00", "C 3.08 -1.74 -0.29", "C 4.28 0.37 -0.08", "C 3.06 2.48 -0.03", "C -4.30 -0.36 0.16", "C -4.35 -1.79 0.19", "C -3.15 -2.51 0.23", "C -3.05 0.30 0.18", "N -1.91 -0.43 0.35", "C -3.01 1.73 0.07", "C -0.62 -3.84 0.13", "C 0.60 -4.56 -0.09", "C -1.96 -1.81 0.36", "C -0.69 -2.43 0.33"], "top_of_the_path": ["W -0.08 -0.44 -0.52", "C -1.82 2.46 -0.15", "O -0.55 1.74 -0.18", "C -1.81 3.85 -0.04", "C 1.91 -3.91 -0.15", "O 1.07 -1.84 -0.47", "C 2.07 -2.53 -0.11", "N 1.83 0.37 -0.07", "C 3.06 -0.32 0.09", "C 0.66 2.49 -0.04", "C 1.86 1.76 -0.01", "C 0.63 3.88 0.03", "C 3.17 -1.76 0.16", "C 4.28 0.37 0.19", "C 3.08 2.49 0.06", "C -4.35 -0.36 -0.02", "C -4.38 -1.78 0.08", "C -3.22 -2.52 -0.13", "C -3.13 0.32 -0.28", "N -2.06 -0.43 -0.66", "C -3.04 1.73 -0.17", "C -0.67 -3.80 -0.57", "C 0.61 -4.52 -0.37", "C -2.12 -1.83 -0.61", "C -0.94 -2.42 -0.97"]}, "run_times": ["relaxation with r²SCAN+rVV10 in our DFT code (2 atoms): 4 s on 8 vCPUs (AMD EPYC).", "starting structures, relaxed by the learned potential PET-MAD-S 1.6 (70 atoms): 54 s on 4 vCPUs (AMD EPYC).", "r²SCAN+rVV10 relaxations in our DFT code, with searches for lower electronic states, 13 runs (70 to 71 atoms): 152 to 1,614 s each on 16 vCPUs (AMD EPYC, Intel Xeon).", "a search for resting places and paths, by the learned potential PET-MAD-S 1.6 (71 atoms): 1,685 s on 8 vCPUs (AMD EPYC).", "r²SCAN+rVV10 climbing elastic band in our DFT code, with a search for lower electronic states at its top, 5 runs (71 atoms): 1,185 to 9,384 s each on 16 vCPUs (AMD EPYC, Intel Xeon).", "single points in our DFT code, with searches for lower electronic states, by r²SCAN+rVV10, rev-vdW-DF2, RPBE, 5 runs (1 to 71 atoms): 75 to 850 s each on 16 vCPUs (AMD EPYC, Intel Xeon).", "HSE06+rVV10 single point in our DFT code, started from r²SCAN+rVV10's, with searches for lower electronic states, 5 runs (1 to 71 atoms): 14 to 58 s each on one H200.", "single points in our DFT code, with searches for lower electronic states, by r²SCAN+rVV10 (70 atoms): 113 s on 16 vCPUs (Intel Xeon).", "r²SCAN+rVV10 relaxation of the solid metal in our DFT code (1 atoms): 14 s on 8 vCPUs (AMD EPYC)."]}